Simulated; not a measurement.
{"material": "Ti₅Si₃ on diamond(110)", "family": "contacts to diamond", "design": {"semiconductor": "diamond", "face": "(110)", "contact": "Ti5Si3", "termination": null}, "name": "Ti₅Si₃ on diamond(110)", "semiconductor": "diamond", "semiconductor_face": "(110)", "contact": "Ti5Si3", "contact_structure": "Mn₅Si₃ type", "contact_space_group": "P6_3/mcm", "spin": "none, so any magnetic order is left out", "terminating_element": null, "segregated_element": null, "method": "Periodic cells of alternating semiconductor and contact, each with two interfaces and its own orientation of the contact, which takes the strain. The learned potential PET-MAD chose each cell's endings and arrangement. Our DFT code then relaxed all but the semiconductor's middle in r²SCAN (PAW, 480 eV). A barrier joins r²SCAN's Fermi level to the bulk's HSE06 band edges through the electrostatic potential in that middle, with spin–orbit coupling in the valence edge. It and the interface energy are means of the cell's two interfaces. The interface energy is against the bulk semiconductor and the strained contact, whose strain energy is the learned potential's, at the chemical potentials given, and against the pure element for any added atoms. A relaxation has settled once its forces are under 0.12 eV/Å and the next step promises under 0.03 eV, or once they are under 0.35 eV/Å and two steps have gained under 0.03 eV.", "check_against_measurements": {"summary": "This method failed its comparison with measurements on such contacts. Against published hole barriers of 38 contacts on bare or terminated diamond, it was 0.62 eV off (root mean square), and 0.31 eV too high on average. The difference between two contacts or terminations was 0.66 eV off, which ties with the 0.67 eV of predicting none. Compounds and interface energies are unchecked. That comparison came before terminated faces were made to keep their order, and a rerun of most of those cases was no better. The calculated gap is 5.30 eV, against a measured 5.47 (as quoted by Baumann and Nemanich, Journal of Applied Physics 83, 2072, 1998). So these values are this method's, and aren't known to be a real contact's.", "properties": {}}, "notes": ["with one cell, the barrier is that of the arrangement found, and another search could give a different one", "every interface is clean and at 0 K; the search lets the outer 3 to 4 Å of each crystal mix, which for a reactive metal can take up most or all of the contact, as that may be only 11 Å thick", "the search is short and can miss the lowest arrangement, and the barriers have no image lowering or band bending", "the k-mesh is shifted to leave out the zone's centre, so states at a band's very edge aren't sampled; a negative barrier means that the Fermi level lies in the band, and its size is rough", "VASP supplied the band edges' small steps from the k-mesh to the true extrema, and the spin–orbit shift"], "electron_barrier_eV": 4.49, "hole_barrier_eV": 0.81, "hse06_band_gap_eV": 5.3, "interface_energy_J_per_m2": 3.37, "values_are": "means over the cells", "cells_without_a_result": 0, "barrier_standard_error_eV": 0.14, "barrier_standard_error_is": "from the 0.14 eV by which such a contact's cells usually scatter", "chemical_potentials_against_the_elements_eV": {"C": 0.0, "Ti": -0.65, "Si": -1.08}, "cells": [{"contact_face": "(10-10)", "contact_strains_percent": [-1.5, -4.4], "area_angstrom2": 35.9, "formula": "C104Si16Ti28", "electron_barrier_eV": 4.49, "hole_barrier_eV": 0.81, "interface_energy_J_per_m2": 3.37, "k_mesh": [6, 4, 1], "largest_force_eV_per_angstrom": 0.303, "relaxation_settled": true, "thickest_mixed_layer_angstrom": 0.0, "contact_atoms": 44, "contact_atoms_over_3.6_angstrom_from_the_semiconductors": 32, "structure_from_the_learned_potential": {"lattice_angstrom": [[5.035, 0.0, 0.0], [0.0, 7.121, 0.0], [1.252, -1.529, 34.728]], "species": ["Ti", "Ti", "Ti", "Ti", "Si", "Si", "Si", "Si", "Ti", "Ti", "Ti", "Ti", "C", "C", "C", "C", "C", "C", "C", "C", "C", "C", "C", "C", "C", "C", "C", "C", "C", "C", "C", "C", "C", "C", "C", "C", "C", "C", "C", "C", "C", "C", "C", "C", "C", "C", "C", "C", "C", "C", "C", "C", "C", "C", "C", "C", "C", "C", "C", "C", "C", "C", "C", "C", "C", "C", "C", "C", "C", "C", "C", "C", "C", "C", "C", "C", "C", "C", "C", "C", "C", "C", "C", "C", "C", "C", "C", "C", "C", "C", "C", "C", "C", "C", "C", "C", "C", "C", "C", "C", "C", "C", "C", "C", "C", "C", "C", "C", "C", "C", "C", "C", "C", "C", "C", "C", "Ti", "Ti", "Ti", "Ti", "Si", "Si", "Si", "Si", "Ti", "Ti", "Ti", "Ti", "Si", "Ti", "Si", "Ti", "Ti", "Ti", "Ti", "Ti", "Si", "Si", "Si", "Si", "Ti", "Ti", "Ti", "Ti", "Si", "Ti", "Si", "Ti"], "cartesian_positions_angstrom": [[1.258, 0.31, -11.868], [3.778, 2.164, -11.804], [2.52, 4.769, -11.271], [0.003, 4.769, -11.269], [3.778, 7.027, -10.855], [1.262, 2.539, -10.753], [1.26, 6.199, -9.573], [3.779, 3.384, -9.488], [3.779, 5.807, -8.687], [-0.003, 1.192, -8.682], [2.529, 1.19, -8.679], [1.259, 3.78, -8.502], [1.266, 5.405, -6.946], [3.781, 1.797, -6.932], [2.512, 2.63, -6.931], [0.015, 2.629, -6.929], [5.028, 6.24, -6.919], [2.541, 6.237, -6.914], [1.264, 1.782, -6.909], [3.787, 5.392, -6.786], [2.524, 3.557, -5.69], [1.262, 4.453, -5.696], [0.011, 3.554, -5.688], [3.782, 0.888, -5.669], [0.009, 0.024, -5.674], [2.531, 0.018, -5.67], [1.275, 0.878, -5.657], [3.788, 4.43, -5.664], [5.034, 6.236, -4.41], [1.264, 5.343, -4.419], [2.526, 6.232, -4.416], [3.787, 1.784, -4.41], [2.525, 2.673, -4.404], [0.015, 2.669, -4.406], [1.272, 1.777, -4.406], [3.78, 5.332, -4.403], [0.0, 0.0, -3.147], [3.777, 4.451, -3.147], [0.0, 3.561, -3.147], [3.777, 0.89, -3.147], [2.518, 0.0, -3.147], [1.259, 4.451, -3.147], [2.518, 3.561, -3.147], [1.259, 0.89, -3.147], [1.259, 1.78, -1.888], [0.0, 6.231, -1.888], [1.259, 5.341, -1.888], [0.0, 2.67, -1.888], [3.777, 1.78, -1.888], [2.518, 6.231, -1.888], [3.777, 5.341, -1.888], [2.518, 2.67, -1.888], [2.518, 3.561, -0.629], [1.259, 0.89, -0.629], [2.518, 0.0, -0.629], [1.259, 4.451, -0.629], [0.0, 3.561, -0.629], [3.777, 0.89, -0.629], [0.0, 0.0, -0.629], [3.777, 4.451, -0.629], [3.777, 5.341, 0.629], [2.518, 2.67, 0.629], [3.777, 1.78, 0.629], [2.518, 6.231, 0.629], [1.259, 5.341, 0.629], [0.0, 2.67, 0.629], [1.259, 1.78, 0.629], [0.0, 6.231, 0.629], [0.0, 0.0, 1.888], [3.777, 4.451, 1.888], [0.0, 3.561, 1.888], [3.777, 0.89, 1.888], [2.518, 0.0, 1.888], [1.259, 4.451, 1.888], [2.518, 3.561, 1.888], [1.259, 0.89, 1.888], [1.259, 1.78, 3.147], [0.0, 6.231, 3.147], [1.259, 5.341, 3.147], [0.0, 2.67, 3.147], [3.777, 1.78, 3.147], [2.518, 6.231, 3.147], [3.777, 5.341, 3.147], [2.518, 2.67, 3.147], [2.516, -0.0, 4.396], [5.038, 3.566, 4.402], [3.775, 0.892, 4.404], [1.252, 0.89, 4.409], [1.261, 4.457, 4.403], [-0.006, -0.003, 4.406], [3.77, 4.45, 4.401], [2.512, 3.56, 4.401], [2.512, 6.236, 5.649], [-0.007, 2.67, 5.655], [1.255, 5.343, 5.662], [3.772, 1.783, 5.661], [2.511, 2.668, 5.657], [-0.009, 6.227, 5.67], [1.25, 1.785, 5.666], [3.766, 5.338, 5.663], [0.003, 3.577, 6.899], [2.516, 0.022, 6.908], [1.259, 4.442, 6.923], [3.77, 4.428, 6.923], [2.508, 3.563, 6.92], [3.776, 0.884, 6.937], [5.031, 7.121, 6.943], [1.252, 0.883, 6.94], [2.518, 6.178, 8.031], [5.037, 2.668, 8.149], [1.266, 5.342, 8.167], [3.768, 5.341, 8.164], [3.792, 1.814, 8.174], [1.25, 1.818, 8.174], [2.522, 2.642, 8.175], [5.034, 6.178, 8.197], [5.038, 0.674, 9.749], [3.771, 3.264, 9.926], [1.27, 3.263, 9.927], [2.516, 5.768, 9.933], [2.517, 1.066, 10.738], [5.034, 5.373, 10.823], [0.004, 1.912, 11.997], [2.517, 4.544, 12.093], [3.776, 6.804, 12.516], [1.258, 6.802, 12.516], [2.519, 2.286, 13.046], [5.034, 4.14, 13.118], [5.035, 6.091, 14.705], [5.035, 1.606, 14.656], [2.518, 0.386, 14.7], [2.516, 4.861, 14.686], [2.512, 2.311, 16.35], [5.031, 4.174, 16.36], [3.773, 6.803, 16.875], [1.258, 6.806, 16.875], [5.031, 1.867, 17.271], [2.514, 4.615, 17.278], [5.035, 5.429, 18.692], [2.516, 1.056, 18.7], [1.255, 3.239, 19.097], [3.773, 3.241, 19.099], [5.031, 0.613, 19.621], [2.515, 5.87, 19.615], [5.033, 2.537, 21.273], [5.031, 5.183, 21.285], [2.514, 3.953, 21.268], [2.513, 1.316, 21.316]]}, "structure_relaxed_in_r2scan": {"lattice_angstrom": [[5.035, 0.0, 0.0], [0.0, 7.121, 0.0], [1.26, -1.605, 34.675]], "species": ["Ti", "Ti", "Ti", "Ti", "Si", "Si", "Si", "Si", "Ti", "Ti", "Ti", "Ti", "C", "C", "C", "C", "C", "C", "C", "C", "C", "C", "C", "C", "C", "C", "C", "C", "C", "C", "C", "C", "C", "C", "C", "C", "C", "C", "C", "C", "C", "C", "C", "C", "C", "C", "C", "C", "C", "C", "C", "C", "C", "C", "C", "C", "C", "C", "C", "C", "C", "C", "C", "C", "C", "C", "C", "C", "C", "C", "C", "C", "C", "C", "C", "C", "C", "C", "C", "C", "C", "C", "C", "C", "C", "C", "C", "C", "C", "C", "C", "C", "C", "C", "C", "C", "C", "C", "C", "C", "C", "C", "C", "C", "C", "C", "C", "C", "C", "C", "C", "C", "C", "C", "C", "C", "Ti", "Ti", "Ti", "Ti", "Si", "Si", "Si", "Si", "Ti", "Ti", "Ti", "Ti", "Si", "Ti", "Si", "Ti", "Ti", "Ti", "Ti", "Ti", "Si", "Si", "Si", "Si", "Ti", "Ti", "Ti", "Ti", "Si", "Ti", "Si", "Ti"], "cartesian_positions_angstrom": [[1.252, 0.365, -11.865], [3.77, 2.143, -11.861], [2.508, 4.787, -11.251], [-0.008, 4.787, -11.25], [3.77, 7.042, -10.843], [1.253, 2.568, -10.731], [1.249, 6.245, -9.588], [3.766, 3.341, -9.552], [3.764, 5.768, -8.712], [-0.015, 1.214, -8.682], [2.522, 1.213, -8.681], [1.247, 3.844, -8.455], [1.259, 5.391, -6.926], [3.774, 1.799, -6.914], [2.496, 2.617, -6.921], [0.018, 2.616, -6.921], [5.031, 6.225, -6.89], [2.519, 6.226, -6.89], [1.257, 1.762, -6.881], [3.776, 5.375, -6.817], [2.511, 3.573, -5.691], [1.258, 4.46, -5.681], [0.003, 3.572, -5.688], [3.774, 0.887, -5.67], [-0.006, 0.016, -5.674], [2.517, 0.016, -5.676], [1.255, 0.868, -5.651], [3.775, 4.431, -5.668], [5.027, 6.226, -4.405], [1.254, 5.338, -4.408], [2.517, 6.225, -4.405], [3.775, 1.784, -4.411], [2.513, 2.669, -4.414], [-0.001, 2.671, -4.411], [1.255, 1.779, -4.408], [3.772, 5.331, -4.394], [0.0, 0.0, -3.147], [3.777, 4.451, -3.147], [0.0, 3.561, -3.147], [3.777, 0.89, -3.147], [2.518, 0.0, -3.147], [1.259, 4.451, -3.147], [2.518, 3.561, -3.147], [1.259, 0.89, -3.147], [1.259, 1.78, -1.888], [0.0, 6.231, -1.888], [1.259, 5.341, -1.888], [0.0, 2.67, -1.888], [3.777, 1.78, -1.888], [2.518, 6.231, -1.888], [3.777, 5.341, -1.888], [2.518, 2.67, -1.888], [2.518, 3.561, -0.629], [1.259, 0.89, -0.629], [2.518, 0.0, -0.629], [1.259, 4.451, -0.629], [0.0, 3.561, -0.629], [3.777, 0.89, -0.629], [0.0, 0.0, -0.629], [3.777, 4.451, -0.629], [3.777, 5.341, 0.629], [2.518, 2.67, 0.629], [3.777, 1.78, 0.629], [2.518, 6.231, 0.629], [1.259, 5.341, 0.629], [0.0, 2.67, 0.629], [1.259, 1.78, 0.629], [0.0, 6.231, 0.629], [0.0, 0.0, 1.888], [3.777, 4.451, 1.888], [0.0, 3.561, 1.888], [3.777, 0.89, 1.888], [2.518, 0.0, 1.888], [1.259, 4.451, 1.888], [2.518, 3.561, 1.888], [1.259, 0.89, 1.888], [1.259, 1.78, 3.147], [0.0, 6.231, 3.147], [1.259, 5.341, 3.147], [0.0, 2.67, 3.147], [3.777, 1.78, 3.147], [2.518, 6.231, 3.147], [3.777, 5.341, 3.147], [2.518, 2.67, 3.147], [2.516, 0.004, 4.402], [5.035, 3.558, 4.402], [3.779, 0.888, 4.408], [1.253, 0.887, 4.405], [1.259, 4.446, 4.404], [-0.002, -0.007, 4.411], [3.773, 4.443, 4.403], [2.515, 3.557, 4.408], [2.517, 6.236, 5.655], [-0.005, 2.668, 5.661], [1.259, 5.342, 5.661], [3.776, 1.778, 5.674], [2.515, 2.664, 5.671], [-0.007, 6.223, 5.668], [1.254, 1.778, 5.671], [3.769, 5.339, 5.657], [-0.003, 3.581, 6.901], [2.514, 0.016, 6.928], [1.257, 4.435, 6.933], [3.775, 4.438, 6.931], [2.517, 3.564, 6.926], [3.778, 0.875, 6.949], [5.034, 7.111, 6.936], [1.253, 0.878, 6.95], [2.518, 6.193, 8.074], [5.03, 2.686, 8.134], [1.259, 5.345, 8.148], [3.773, 5.343, 8.15], [3.79, 1.829, 8.181], [1.235, 1.831, 8.18], [2.513, 2.649, 8.168], [5.033, 6.181, 8.183], [5.026, 0.61, 9.712], [3.761, 3.242, 9.937], [1.262, 3.243, 9.936], [2.509, 5.808, 9.969], [2.509, 1.116, 10.809], [5.027, 5.331, 10.847], [-0.006, 1.889, 11.987], [2.511, 4.537, 12.1], [3.77, 6.792, 12.507], [1.25, 6.792, 12.508], [2.511, 2.315, 13.117], [5.029, 4.092, 13.125], [5.028, 6.049, 14.683], [5.028, 1.546, 14.65], [2.511, 0.371, 14.688], [2.51, 4.872, 14.68], [2.51, 2.282, 16.349], [5.028, 4.137, 16.342], [3.77, 6.77, 16.851], [1.252, 6.771, 16.851], [5.028, 1.834, 17.246], [2.511, 4.586, 17.257], [5.029, 5.392, 18.674], [2.511, 1.023, 18.685], [1.252, 3.208, 19.08], [3.77, 3.208, 19.08], [5.029, 0.575, 19.58], [2.511, 5.841, 19.59], [5.029, 2.484, 21.244], [5.028, 5.105, 21.25], [2.51, 3.927, 21.248], [2.511, 1.309, 21.281]]}}], "notes_on_the_results": {"notes": ["the chemical potentials given are in the middle of the range that the two crystals allow; the search could add or remove atoms at those, as if from a reservoir, and the interface energy includes what that gained; had the two crystals been their only source, with pure elements left over, the same cells would give about 3.6 J/m², or less if those elements reacted in turn"]}, "run_times": ["structure search with the learned potential PET-MAD (148 atoms): 963 s on 16 vCPUs (AMD EPYC).", "r²SCAN relaxation in our DFT code (148 atoms): 271 s on 16 vCPUs (AMD EPYC).", "r²SCAN single point in our DFT code (148 atoms): 269 s on 16 vCPUs (AMD EPYC)."]}